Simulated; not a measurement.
{"formula": "As2Te3", "space_group": "R-3m", "property": "one free layer's structure and bands, and the energy to peel it off the crystal", "method": {"name": "r²SCAN+rVV10, with HSE06 for the gap that is marked so", "program": "dft", "known_error": "In our tests its exfoliation energies lay within the wide scatter of measurements for three crystals and 35% under the one measurement for a fourth, the gaps of 11 monolayers were on average a fifth narrower than tunnelling spectra give on a substrate (which itself narrows them), and the ionisation energies of three dichalcogenides were within 0.15 eV of the usual values on a substrate, so that with the narrow gaps their affinities came out 0.4 to 0.6 eV too large, while wide-gap BN's ionisation energy was 1.5 eV too small. Those tests were all without HSE06."}, "notes": ["The layer's other figures leave out spin–orbit coupling.", "The shortest contact between the crystal's layers is Te–Te.", "The layer was relaxed with about 14 Å of vacuum between its images, keeping its symmetry, and wasn't tested for distortions or unstable vibrations. Its cell is converged to about 0.3% by its stress, with any steps made between relaxations in fixed cells.", "The space group and the ground state are the bulk crystal's, as are the sizes of the errors in the later notes, though their warnings about the method hold for the layer too.", "The remaining notes are on the crystal's structure and ground state.", "A real form can lie above another if it is made at high pressure or temperature. DFT can also misrank two forms, as r²SCAN puts rutile above anatase, and hcp Co above bcc.", "The ground state's two gaps alone don't show whether spin–orbit coupling has inverted the bands."], "caution": "Some of these results are doubtful; see the notes after them.", "structure": {"free_layer": {"layer_group_in_its_standard_setting": "p-3m1", "cell": {"a": 4.024, "b": 4.024, "gamma": 120.0}, "columns": ["element", "x", "y", "height_Å"], "atoms": [["As", 0.6667, 0.3333, -1.859], ["As", 0.3333, 0.6667, 1.859], ["Te", 0.3333, 0.6667, -3.451], ["Te", 0.0, 0.0, 0.0], ["Te", 0.6667, 0.3333, 3.451]], "relaxed_in": "r²SCAN+rVV10"}, "bulk_crystal": {"cell": {"a": 4.048, "c": 29.963}, "sites": [["As", "6c", 0, 0, 0.3949], ["Te", "3a", 0, 0, 0], ["Te", "6c", 0, 0, 0.2188]], "relaxed_in": "r²SCAN+rVV10", "starting_structure": "a calculated one from the Materials Project"}}, "values": {"exfoliation_energy_meV_per_Å2": 22.1, "exfoliation_energy_meV_per_atom": 63, "layer_band_gap_eV": 0.72, "layer_gap_is_direct": null, "layer_least_direct_gap_eV": 0.79, "layer_least_direct_gap_at": "a point 0.2 of the way from Γ to M", "layer_band_gap_hse06_eV": 0.95, "layer_band_gap_with_spin_orbit_eV": 0.67, "layer_ionisation_energy_eV": 5.0, "layer_electron_affinity_eV": 4.29, "layer_magnetic_order": "none", "layer_thickness_between_outermost_nuclei_Å": 6.9, "layer_strain_when_freed_percent": -0.6, "layer_spacing_in_the_crystal_Å": 9.99, "shortest_contact_between_layers_Å": 3.9}, "ground_state": {"method": "r²SCAN+rVV10", "program": "dft", "energy_above_hull_meV_per_atom": 17, "magnetic_order": "none"}, "notes_on_the_results": {"notes": ["The layer's gap comes out indirect, with its valence top at a point 0.3 of the way from Γ to K and its conduction bottom at a point 0.2 of the way from Γ to M, but by under 0.1 eV, too little for the method to settle.", "In HSE06, by the DFT code, at the same positions and without spin–orbit coupling, the layer's gap is 0.95 eV, direct or nearly so. The crystal's gap in HSE06 is 0.52 eV.", "In the DFT code's r²SCAN+rVV10, the layer's gap is 0.67 eV with spin–orbit coupling and 0.72 eV without.", "The remaining notes are on the crystal's structure and ground state.", "The crystal lies 17 meV per atom above another structure of this formula, a measured one (COD 9017478) in space group C2/m, whose strongest bonds, judged by their lengths, form chains.", "In r²SCAN+rVV10, a gap as narrow as this crystal's is often half the real one, or less."]}, "run_times": {"this_property": ["r²SCAN+rVV10 single point, 8 runs (5 atoms): from 7 s to 27 s (both of those: 256 k-points) on 4 vCPUs (AMD EPYC), summing to 97 s.", "r²SCAN+rVV10 relaxation in a fixed cell, 3 runs (5 atoms, 64 k-points, cell with vacuum): from 23 s (3 steps) to 36 s (5 steps) on 4 vCPUs (AMD EPYC), summing to 82 s.", "r²SCAN+rVV10 single point with band energies, 8 runs (5 atoms, 36 k-points, cell with vacuum): from 9 s to 14 s (both of those: bands at 15 k-points) on 4 vCPUs (AMD EPYC), summing to 98 s.", "HSE06 single point with band energies, 4 runs (5 atoms): from 80 s (98 k-points, bands at 3 k-points, cell with vacuum) to 2.1 min (121 k-points, bands at 12 k-points) on 16 vCPUs, summing to 7.0 min.", "r²SCAN+rVV10+SOC single point with band energies (5 atoms, 25 k-points, bands at 13 k-points, cell with vacuum): 25 s on 16 vCPUs (AMD EPYC).", "Together these used 2.3 vCPU-hours."]}}